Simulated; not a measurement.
{"formula": "Mg3Pd4Ga2", "space_group": "P-3m1", "property": "relaxed structure and formation energy", "method": {"name": "r²SCAN", "program": "dft", "known_error": "On alloys and other crystals with few anions or none in our tests, it missed measured formation enthalpies by 0.05 eV per atom and volumes by 1.5% on average. Its competing phases and elements may have used any of our builds. Put on one zero, their energies agreed within 0.13 meV per atom in nine of ten, but about one magnetic run in fifty ended in another state."}, "notes": ["The hull is built from a list of measured and predicted phases of these elements, in the same method. Most of those were relaxed by a learned potential and then loosely by DFT, which in a few left the potential's cell as it was.", "In our tests the cohesive energies of 22 transition metals missed by 0.4 eV per atom on average, and a compound carries its elements' errors in proportion.", "The states at the Fermi level are averaged over about 0.1 eV.", "A label such as Mg1 counts that element's sites, in the structure's order.", "The formation energy is relative to hcp Mg, fcc Pd (ferromagnetic in r²SCAN, unlike the real metal; the moments lower that metal by about 10 meV per Pd atom) and α-Ga."], "values": {"formation_energy_eV_per_atom": -0.641, "energy_above_hull_meV_per_atom": 35, "cohesive_energy_eV_per_atom": 3.66, "band_gap_eV": 0.0, "states_at_fermi_level_per_eV_per_atom": 0.36, "unenhanced_sommerfeld_coefficient_mJ_per_K2_per_mol_of_atoms": 0.84, "density_g_per_cm3": 7.64, "volume_Å3_per_atom": 15.41, "magnetic_order": "none", "dimensions_of_bonding": 3, "is_polar": false, "nearest_neighbours_Å": {"Mg–Pd": 2.66, "Pd–Ga": 2.66}, "neighbours": {"Mg1": "8 Pd (6 at 2.68 and 2 at 2.70 Å) and 6 Ga at 3.09 Å", "Mg2": "4 Pd (1 at 2.66 and 3 at 2.67 Å), 3 Mg at 2.82 Å and 4 Ga (1 at 3.02 and 3 at 3.10 Å)", "Pd1": "4 Mg (3 at 2.67 and 1 at 2.70 Å), 3 Ga at 2.70 Å and 4 Pd (1 at 2.93 and 3 at 3.11 Å)", "Pd2": "4 Ga (1 at 2.66 and 3 at 2.68 Å), 4 Mg (1 at 2.66 and 3 at 2.68 Å) and 6 Pd (3 at 3.09 and 3 at 3.11 Å)", "Ga": "7 Pd (1 at 2.66, 3 at 2.68 and 3 at 2.70 Å) and 7 Mg (1 at 3.02, 3 at 3.09 and 3 at 3.10 Å)"}, "lowest_mixture_of_other_formulas": [{"formula": "Mg2Pd3Ga", "space_group": "P-3m1", "share_of_atoms": 0.667, "formation_energy_eV_per_atom": -0.717, "structure_is_by_analogy": true}, {"formula": "MgPdGa", "space_group": "Pnma", "share_of_atoms": 0.333, "formation_energy_eV_per_atom": -0.594, "structure_is_by_analogy": true}], "energy_above_that_mixture_meV_per_atom": 35}, "structure": {"cell": {"a": 4.384, "c": 8.334}, "sites": [["Mg", "1a", 0, 0, 0], ["Mg", "2d", "1/3", "2/3", 0.4259], ["Pd", "2c", 0, 0, 0.3243], ["Pd", "2d", "1/3", "2/3", 0.1068], ["Ga", "2d", "1/3", "2/3", 0.7879]], "relaxed_in": "r²SCAN", "before_relaxation": {"source": "a calculated one from the Alexandria database", "space_group": "C2/m", "cell": {"a": 8.248, "b": 4.121, "c": 8.491, "beta": 97.63}, "sites": [["Mg", "2a", 0, 0, 0], ["Mg", "4i", 0.3402, 0, 0.4301], ["Pd", "4i", 0.016, 0, 0.3262], ["Pd", "4i", 0.3259, 0, 0.1116], ["Ga", "4i", 0.3331, 0, 0.7899]]}}, "notes_on_the_results": {"notes": ["DFT reaches this structure both by itself and after a learned potential has taken the relaxation's first steps. No distortion of lower symmetry was looked for, except any that an order of spins or orbitals brings, so the crystal may be unstable against one.", "The crystal's relaxation began in space group C2/m with 9 atoms in the primitive cell, and ended within 0.03 Å of the higher symmetry of space group P-3m1.", "Another structure of this formula, one from Alexandria in space group C2/m, lies 2 meV per atom above the crystal, which counts as a tie, and has nearly the same volume.", "No lower state came from starting with parallel spins."]}, "run_times": {"relaxation_and_ground_state": ["The learned potential PET-MAD, first guess at the structure, which DFT may not use (9 atoms): 15 s on 4 vCPUs (Intel Xeon).", "r²SCAN single point, 4 runs (9 atoms): from 12 s (256 k-points, light settings) to 15 s (72 k-points, spin-polarised) on 4 vCPUs (AMD EPYC), summing to 53 s.", "r²SCAN single point, 5 runs (9 atoms): from 8 s (256 k-points, spin-polarised, light settings) to 9 s (720 k-points) on 16 vCPUs (AMD EPYC), summing to 43 s.", "r²SCAN relaxation, 6 runs (9 atoms): from 6 s (120 k-points, 2 steps) to 30 s (720 k-points, 8 steps) on 16 vCPUs (AMD EPYC), summing to 1.8 min.", "r²SCAN single point with band energies (9 atoms, 324 k-points, bands at 458 k-points): 16 s on 16 vCPUs (AMD EPYC).", "Together these used 49 vCPU-minutes."]}}